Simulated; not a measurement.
{"formula": "LaScAl2", "space_group": "P4/mmm", "property": "optical response and colour of a metal", "method": {"name": "r²SCAN", "program": "dft", "known_error": "In our tests on 21 metals, its reflectance near 633 nm missed the measured one by 4 percentage points in the median, but by 19 to 28 in copper, TiN and AuAl₂, and in an earlier test by 38 in VN."}, "notes": ["The spectrum is that of independent particles, without local fields or spin–orbit coupling. The free electrons' damping isn't calculated, but taken as 0.1 eV. The transitions between bands are smeared by 0.1 eV, and their lifetimes, which would smooth peaks and dips, are left out.", "A reflectance is a flat surface's at normal incidence, and the colour is that of its mirror reflection in daylight. They and ε are means over polarisations. The film is free-standing and has that mean ε, and the sunlight is AM1.5G. The sphere is far smaller than the wavelength, and a value for a range is a mean over photon energy. The dip is the lowest clear local minimum from 390 to 750 nm, and its place is only rough.", "r²SCAN misplaces the f levels of La, so the transitions from or to them are unreliable.", "The lowest plasmon is taken as the first energy at which ε₁ rises through zero with an ε₂ under 2, or under 5 if that zero is sharp. The strongest peak of energy loss can lie far higher. Over 8 eV ε₁ often grazes zero, so the plasmon can be many eV wide, and another zero could have counted. Its energy hasn't been tested against measurement."], "values": {"unscreened_plasma_energy_of_free_electrons_eV": 3.8, "least_unscreened_plasma_energy_over_polarisations_eV": 3.38, "polarisation_of_plasmon_and_onset": "across c", "lowest_plasmon_eV": 12.9, "interband_onset_eV": null, "reflectance_percent": {"450 nm": 61, "550 nm": 57, "633 nm": 62, "650 nm": 61}, "permittivity_at_633_nm": {"ε1": -4.7, "ε2": 27}, "dip_in_reflectance": {"wavelength_nm": 530, "reflectance_percent": 56}, "interband_ε2": {"0.5 eV": 8.8, "0.75 eV": 27, "1 eV": 36, "1.25 eV": 36, "1.5 eV": 37, "2 eV": 26, "3 eV": 13, "5 eV": 5.2}, "plasmonic_quality_−ε1/ε2_at_633_nm": 0.17, "colour_CIELAB": {"L*": 81, "a*": 4, "b*": -1, "C*": 4}, "sunlight_absorbed_by_an_opaque_piece_percent": 40, "daylight_through_a_10_nm_film_percent": 20, "width_of_hyperbolic_range_eV": 0.0, "absorption_of_a_small_sphere_in_water_um2_per_um3": {"400 to 700 nm": 14, "700 to 1350 nm": 3.6}, "mean_interband_ε2_from_800_to_2500_nm": 31}, "structure": {"cell": {"a": 3.586, "c": 7.236}, "sites": [["La", "1a", 0, 0, 0], ["Sc", "1b", 0, 0, 0.5], ["Al", "2h", 0.5, 0.5, 0.2952]], "relaxed_in": "r²SCAN", "starting_structure": "a calculated one from the Alexandria database"}, "ground_state": {"method": "r²SCAN", "program": "dft", "energy_above_hull_meV_per_atom": 51, "magnetic_order": "none"}, "notes_on_the_results": {"notes": ["The free electrons' plasma energy is 3.80 eV (4.0 across c and 3.4 along c). The plasmon is given for light polarised across c, where the crystal conducts best. That polarisation's ε₁ first rises through zero at 0.57 eV, but with an ε₂ of 22 that is too damped to count as a plasmon. The lowest zero that is sharp, or has little loss, is the plasmon at 12.90 eV. By axis, the lowest plasmons are: none under 8 eV (a zero at 0.57 eV is too damped) across c and 4.98 eV (a zero at 0.48 eV is too damped) along c.", "Up to 8 eV, the mean ε₂ of the transitions between bands has local peaks of 38 at 1.1 eV and 8.1 at 6.0 eV. For light polarised across c, the ε₂ of the transitions between bands is already over 1 at 0.3 eV, the lowest energy that is looked at, so no onset is given. A clear window, in which it stays under 1 just above the plasmon, is looked for only where the plasmon lies under 5 eV.", "Between 0.5 and 5 eV, a small sphere of it in water absorbs with its most prominent peak at 4.44 eV, where its cross-section for each volume is 90 μm² per μm³ and ε is −3.0 + 3.4i for the polarisation that absorbs most. The sphere's plasmon needs ε₁ near −3.5 and a small ε₂.", "From 4.99 eV to 5.81 eV, ε₁ is negative for one polarisation and positive for another, and that is the widest of several such stretches. But to count as hyperbolic it has to be larger in size than ε₂ in both, and no such range is 0.05 eV wide. Within that stretch it comes nearest at 5.31 eV, where ε is −2.1 + 6.7i across c and 2.1 + 6.3i along c."]}, "run_times": {"this_property": ["r²SCAN single point with independent-particle optics (4 atoms, 648 k-points, 324-point k-mesh for the optics, 60 bands, k·p interpolation between the k-points): 29 s on 4 vCPUs (AMD EPYC)."]}}